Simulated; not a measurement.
{"formula": "CdBeS2", "space_group": "I-42d", "property": "point defect", "of": {"defect": "Al on Be's site"}, "method": {"name": "HSE06 supercell at one k-point, with the atoms held where r²SCAN left them after a search in PBEsol, and corrected for its size", "program": "VASP 6.6.1, with our DFT code for the band gap and the permittivities, and pydefect 0.10.1 for the correction"}, "notes": ["Charges from +1 to −1 were calculated, in a supercell of 48 atoms whose images lie 10.0 Å apart. There, at one mean-value k-point, away from Γ, VASP relaxed eight defect structures with PBEsol, and then, with r²SCAN, the best at each charge that the defect held. A relaxation stops, often at its first step in the second functional, once it is predicted to gain under 4 meV more in the first or 8 meV in the second, and that gain is counted. One that runs out of steps may have up to 50 meV left. The size correction (after Kumagai and Oba) uses a static permittivity of 8.9 to 9.0 by axis.", "Only the nearest neighbours are listed, so longer bonds may be left out.", "The remaining notes are on the crystal's structure and ground state.", "The gap in r²SCAN is typically 20 to 30% too narrow, by our tests."], "caution": "Some of these results are doubtful; see the notes after them.", "values": {"host_band_gap_eV": 3.52, "stable_charges": [1, 0], "transition_levels": [{"charges": "+1/0", "above_valence_band_eV": 3.47, "below_conduction_band_eV": 0.05, "kind": "shallow donor"}]}, "structure": {"cell": {"a": 5.47, "c": 10.183}, "sites": [["Cd", "4a", 0, 0, 0], ["Be", "4b", 0, 0, 0.5], ["S", "8d", 0.3137, 0.25, 0.125]], "relaxed_in": "r²SCAN", "starting_structure": "a calculated one from the Alexandria database"}, "ground_state": {"method": "r²SCAN", "program": "our DFT code", "energy_above_hull_meV_per_atom": 36, "magnetic_order": "none"}, "notes_on_the_results": {"notes": ["VASP then ran HSE06 on four of the defect's structures and on the perfect cell, with the atoms held. Those are the states that were stable in r²SCAN or might become so, and the hybrid hasn't tested any other charge. The valence-band top is the perfect cell's highest level, moved by r²SCAN's step from its k-point to the true top, and the gap of 3.5 eV is HSE06's by our DFT code.", "As the Fermi level rises through the gap, the defect's charge goes from +1 to 0. (+1/0) is shallow: no deeper state of its electron was found, and a hydrogen-like model with a calculated band mass of 0.29 free-electron masses binds it by roughly 0.05 eV. No negative state was found to be stable in the gap (though the crossing (+1/−1) lies only 0.02 eV inside the conduction band).", "Counting from the valence-band top, the study from r²SCAN's energies, in the same gap, has (+1/0) shallow, about 0.05 eV from the conduction-band bottom by a hydrogen-like model.", "At a charge of +1, it has 4 S at 2.23 Å, where Be had 4 S at 2.13 Å.", "A shallow level's depth isn't the hybrid's own, since the model takes its mass and permittivity from the study in r²SCAN. HSE06 often makes so wide a gap too narrow, by a few tenths of an eV or, in the widest, by over 2 eV, so levels may lie further from one edge or both than is given, and one just inside the true gap may be missed."], "on_the_method": {"known_error": "Twenty donors' levels were 0.13 eV from measured ones on average, but the eight deeper than 0.1 eV were 0.3 off and the worst 1.2."}}, "run_times": {"this_property": ["Our DFT code, r²SCAN single point (8 atoms, 75 k-points): 7 s on 4 vCPUs (Intel Xeon).", "Our DFT code, HSE06 single point (8 atoms, 75 k-points): 28 s on 16 vCPUs (Intel Xeon).", "Our DFT code, r²SCAN single point with band energies (8 atoms, 147 k-points, bands at 4 k-points): 8 s on 4 vCPUs (Intel Xeon).", "Our DFT code, r²SCAN DFPT Γ-point phonons, permittivity and Born charges with their ground state (8 atoms, 5×5×5 k-mesh, further k-points of its own for the field's response): 19 s on 16 vCPUs (AMD EPYC).", "pydefect, finite-size charge corrections, 13 runs: 2 to 4 s each on 4 vCPUs (Intel Xeon), summing to 36 s.", "Its runs, timed or not, include those on the perfect crystal, and the semilocal search for the defect's structures."]}}